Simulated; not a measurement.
{"formula": "MgZn3Se4", "space_group": "P-43m", "property": "a dopant's or impurity's charge states, levels and formation energy", "of": {"defect": "Gd on Zn's site"}, "series": ["Guests on Zn's site in MgZn3Se4 (P-43m)", "Gd on Zn's site in different crystals"], "results": {"r²SCAN": {"method": {"name": "r²SCAN supercell at one k-point, searched from several starting structures in PBEsol, corrected for its size, and set against HSE06's band edges, with the energies of the states that are stable or nearly so from a larger supercell of 96 atoms, with the 4f electrons of Gd held in the core, as many as Gd³⁺ has", "program": "VASP 6.6.1 for the supercells and the alignment of the band edges, and our DFT code for the host's permittivities, gap in HSE06 and competing phases, with our own scripts for the search, the relaxations and the size correction", "known_error": "As it's run here, 16 levels of single donors were 0.12 eV from measured ones on average, or 39% of their mean depth. It gave no value for 4 more, which may be the harder ones. The tests of the method as it's run here weren't blind: the calculation, and our rules for which values count, were refined after results on those cases had been seen, though nothing was fitted to them. With earlier builds and no larger supercell, a blind test missed our pass mark on 20 donors, whose depths were 0.15 eV from measured ones on average (75% of the mean depth). Any level at which the 4f shell of Gd gains or loses an electron is missing, and so is any charge that needs one. Formation energies were checked only for 8 interstitial 3d metals in Si, and were 0.43 eV (16%) from measured ones on average, and mostly too low.", "formation_energies": "They are VASP's, all raised by 0.05 eV, which is our DFT code's difference from it on single points at a charge of +1, each with its own elements. That is because VASP's PAW files here are lighter."}, "values": {"host_band_gap_in_HSE06_eV": 2.64, "stable_charges": [1, 0], "transition_levels": [{"charges": "+1/0", "rests_on": "a hydrogen-like model with r²SCAN's band mass", "above_valence_band_eV": 2.61, "below_conduction_band_eV": 0.03, "kind": "shallow donor"}], "formation_energy_with_fermi_level_at_valence_band_top_eV": {"+1": -3.33, "0": -0.71, "-1": 2.43}, "formation_energy_with_fermi_level_in_mid_gap_eV": -2.01, "growth_for_these_energies": {"chemical_potentials_from_elements_at_0_K_eV": {"Gd": 0.0, "Zn": 0.0}}}, "bader_charges": {"method": "Bader's partition of r²SCAN's density in our DFT code, on VASP's structures and spins, in units of e. They are usually much smaller than formal charges.", "by_the_cell's_charge": {"+1": {"guest": 1.85, "atom_that_it_replaces": 0.84, "nearest_neighbours": [{"element": "Se", "count": 4, "mean_charge": -1.16, "in_the_perfect_crystal": -1.04}]}}}, "second_code": {"method": "Our DFT code repeated the stable states in r²SCAN as single points on VASP's structures and spins, with its own PAW files and its own energies of the elements. It then searched each for a lower electronic state, with the spin free and the atoms held. The structures, the band edges, any change in a larger supercell and any hydrogen-like estimate are taken from the first calculation, so those aren't checked.", "formation_energy_from_the_elements_in_mid_gap": {"VASP_eV": -2.06, "dft_eV": -2.01, "difference_as_percent": 2.6}, "search_by_charge": {"+1": "It found no state more than 0.05 eV lower."}}}, "HSE06": {"method": {"name": "HSE06 supercell at one k-point, with the atoms relaxed from where r²SCAN left them after a search in PBEsol, and corrected for its size, with r²SCAN's changes of energy in a larger supercell of 96 atoms, with the 4f electrons of Gd held in the core, as many as Gd³⁺ has", "program": "Our DFT code, after the semilocal runs in VASP 6.6.1, with our own scripts for the search, the relaxations and the size correction", "known_error": "As it's run here, 19 levels of single donors were 0.10 eV from measured ones on average, or 32% of their mean depth. It gave no value for 1 more, which may be the harder ones. The tests of the method as it's run here weren't blind: the calculation, and our rules for which values count, were refined after results on those cases had been seen, though nothing was fitted to them. With an earlier build of VASP, no larger supercell and the atoms held, a blind test missed our pass mark on 20 donors, whose depths were 0.13 eV from measured ones on average (59% of the mean depth). Any level at which the 4f shell of Gd gains or loses an electron is missing, and so is any charge that needs one."}, "values": {"host_band_gap_eV": 2.64, "stable_charges": [1, 0], "transition_levels": [{"charges": "+1/0", "rests_on": "a hydrogen-like model with r²SCAN's band mass", "above_valence_band_eV": 2.61, "below_conduction_band_eV": 0.03, "kind": "shallow donor"}]}}, "DD-RSH-CAM": {"method": {"name": "DD-RSH-CAM supercell at one k-point, with the atoms relaxed from where r²SCAN left them after a search in PBEsol, and corrected for its size, with r²SCAN's changes of energy in a larger supercell of 96 atoms, with the 4f electrons of Gd held in the core, as many as Gd³⁺ has", "program": "Our DFT code, after the semilocal runs in VASP 6.6.1, with our own scripts for the search, the relaxations and the size correction", "known_error": "As it's run here, 20 levels of single donors were 0.15 eV from measured ones on average, or 50% of their mean depth, and mostly too deep. The tests of the method as it's run here weren't blind: the calculation, and our rules for which values count, were refined after results on those cases had been seen, though nothing was fitted to them. With an earlier build of VASP, no larger supercell and the atoms held, a blind test missed our pass mark on 17 donors, whose depths were 0.19 eV from measured ones on average (79% of the mean depth). Any level at which the 4f shell of Gd gains or loses an electron is missing, and so is any charge that needs one."}, "values": {"host_band_gap_eV": 3.37, "stable_charges": [1, 0], "transition_levels": [{"charges": "+1/0", "rests_on": "a hydrogen-like model with r²SCAN's band mass", "above_valence_band_eV": 3.34, "below_conduction_band_eV": 0.03, "kind": "shallow donor"}]}}}, "agreement": "The functionals r²SCAN, HSE06 and DD-RSH-CAM agree that this defect can turn positive (a donor level), and that it is stable at a charge of +1 and 0. A level counts here however deep it is, and needn't dope the crystal. The one level that can be compared is (+1/0): r²SCAN, HSE06 and DD-RSH-CAM make it shallow by the same hydrogen-like model, and differ by under 1% of the gap. These results aren't independent: the hybrids start from r²SCAN's structures and spins, or from each other's, and try no other charge, and r²SCAN takes HSE06's band edges.", "formation_energy_from_the_elements_in_mid_gap": {"about": "The guest comes from its element at 0 K, and any atom that it replaces returns to its own, so no compound limits their chemical potentials. The Fermi level is in the middle of HSE06's gap, and each method has its own lowest charge there. The elements have r²SCAN's structures and magnetic orders in each method, but for weak moments and moves worth under 0.05 eV, and any change that r²SCAN found in a larger supercell is added in each. Unless it's noted otherwise, the r²SCAN and rev-vdW-DF2 values are VASP's, shifted by our DFT code's difference from it on single points in r²SCAN. The HSE06 value comes from the same code and supercells as its levels, with no dispersion forces. The rev-vdW-DF2 value comes from single points in VASP on r²SCAN's structures and spins, at each charge within 0.5 eV of the lowest in r²SCAN. HSE06's and rev-vdW-DF2's formation energies haven't been checked against measurements. The 4f electrons of Gd are held in the core, in the metal too, which may move all these values alike by some tenths of an eV.", "r²SCAN": {"program": "VASP, shifted towards our DFT code", "charge": 1, "energy_eV": -2.01}, "HSE06": {"program": "our DFT code", "charge": 1, "energy_eV": -1.86, "by_charge_with_fermi_level_at_valence_band_top_eV": {"+1": -3.18}}, "rev-vdW-DF2": {"program": "VASP, shifted towards our DFT code", "charge": 1, "energy_eV": -1.61}, "agreement": {"on_the_sign": "they agree", "spread_eV": 0.4, "spread_as_percent_of_the_mean_size": 22}}, "explaining_quantities": {"about": "These are for the first supercell, and the charges that came out stable, except those whose energy is only an estimate. Each functional relaxes from the last one's structure, and stops once it's predicted to gain under 8 meV more (16 in r²SCAN, after its first step), so distances may be a few hundredths of an Å off its own minimum, or still the last one's. One k-point can split bonds that should be equal, by as much as 6% for a soft centre in a narrow gap, and so a splitting of that size doesn't show a real distortion. A guest's move off its site may be false too. Orbitals are Kohn–Sham ones at the supercell's one k-point, which misses the band edges, and count from that functional's own valence-band top with no correction for the cell's charge, so they aren't transition levels. The nearest atoms needn't all be bonded.", "host_band_edges_on_r²SCAN's_structure_with_the_mean_potentials_aligned": {"r²SCAN": {"valence_band_top_eV": 0.0, "conduction_band_bottom_eV": 2.12}, "HSE06": {"valence_band_top_eV": -0.35, "conduction_band_bottom_eV": 2.29}}, "host_static_permittivity_in_r²SCAN_principal_values": [8.8, 8.8, 8.8], "r²SCAN": {"moments_and_shares": "within VASP's atomic spheres", "nearest_atoms_of_the_replaced_atom_Å": {"Se": [2.46, 2.46, 2.47, 2.47]}, "by_charge": {"+1": {"no_atom_moved_in_this_functional": true, "nearest_atoms_Å": {"Se": [2.73, 2.73, 2.73, 2.73]}, "guest_off_its_site_Å": 0.02, "largest_move_of_a_host_atom_Å": 0.27, "the_cell's_moment_μB": 0, "highest_filled_orbital": {"eV": -0.46, "percent_on_the_guest": 1}, "lowest_empty_orbital": {"eV": 3.09, "percent_on_the_guest": 69}}}}, "HSE06": {"moments_and_shares": "Hirshfeld's and Voronoi's, in our DFT code", "nearest_atoms_of_the_replaced_atom_Å": {"Se": [2.46, 2.46, 2.47, 2.47]}, "by_charge": {"+1": {"no_atom_moved_in_this_functional": true, "nearest_atoms_Å": {"Se": [2.73, 2.73, 2.73, 2.73]}, "guest_off_its_site_Å": 0.02, "largest_move_of_a_host_atom_Å": 0.27, "the_cell's_moment_μB": 0, "highest_filled_orbital": {"eV": -0.48, "percent_on_the_guest": 1}, "lowest_empty_orbital": {"eV": 3.7, "percent_on_the_guest": 49}}}}, "DD-RSH-CAM": {"moments_and_shares": "Hirshfeld's and Voronoi's, in our DFT code", "nearest_atoms_of_the_replaced_atom_Å": {"Se": [2.47, 2.47, 2.47, 2.47]}, "by_charge": {"+1": {"no_atom_moved_in_this_functional": true, "nearest_atoms_Å": {"Se": [2.73, 2.73, 2.73, 2.74]}, "guest_off_its_site_Å": 0.02, "largest_move_of_a_host_atom_Å": 0.27, "the_cell's_moment_μB": 0, "highest_filled_orbital": {"eV": -0.48, "percent_on_the_guest": 1}, "lowest_empty_orbital": {"eV": 4.31, "percent_on_the_guest": 50}}}}}, "structure": {"host": {"relaxed_in": "r²SCAN", "relaxed_by": "our DFT code", "cell": {"a": 5.738}, "sites": [["Mg", "1a", 0, 0, 0], ["Zn", "3c", 0, 0.5, 0.5], ["Se", "4e", 0.2562, 0.2562, 0.2562]], "starting_structure": "an ordered model of a disordered alloy, made by putting other elements into a structure from the Materials Project or the Crystallography Open Database and relaxing it with the learned potential PET-OMat"}, "defect_in_r²SCAN": {"supercell_vectors_Å": [[-5.738, -5.738, 5.738], [-5.738, 5.738, 5.738], [-5.738, 0.0, -11.475]], "the_16_nearest_atoms_from_the_guest_by_charge_Å": {"+1": [["Se", -1.61, -1.59, 1.53], ["Se", -1.61, 1.53, -1.58], ["Se", 1.61, -1.57, -1.54], ["Se", 1.63, 1.55, 1.55], ["Zn", -2.93, 0.0, 2.91], ["Zn", -2.94, 2.93, -0.01], ["Mg", 0.0, 2.94, 2.93], ["Mg", 0.04, -2.95, 2.93], ["Zn", 2.94, 0.0, -2.94], ["Zn", 2.96, -0.04, 2.93], ["Mg", 0.02, 2.94, -2.96], ["Mg", -0.02, -2.94, -2.95], ["Zn", 2.96, 2.94, -0.03], ["Zn", -2.94, -0.05, -2.97], ["Zn", -2.94, -2.98, -0.05], ["Zn", 2.96, -2.97, 0.02]]}}}, "notes": {"on all the methods": ["Charges from +1 to −3 were calculated, in a supercell of 48 atoms whose images lie 9.9 Å apart. There, at one mean-value k-point, away from Γ, VASP relaxed 25 defect structures with PBEsol, and then, with r²SCAN, the best at each charge that the defect held. A relaxation stops, often at its first step in the second functional, once it is predicted to gain under 4 meV more in the first or 8 meV in the second (16 after its first step), and that gain is counted. One that runs out of steps may have up to 50 meV left. The size correction (after Kumagai and Oba) uses a static permittivity of 8.8. Of the structures in PBEsol, 4 began from random distortions, at a charge of +1. Where PBEsol left other forms near the best there, the lowest few were relaxed in r²SCAN too. Last, six in PBEsol began from the best structure of a nearby charge. That stage found no clearly lower state that is counted.", "The 4f electrons of Gd are held in the core, so any band edge, level or trapping that they would bring is left out.", "Only the nearest neighbours are listed, so longer bonds may be left out.", "Every value leaves out spin–orbit coupling, which in r²SCAN narrows the host's gap by 0.12 eV (6%).", "The host was relaxed with its symmetry kept. On a coarser k-mesh that both codes took, VASP's gap with the supercell's PAW files differs from our DFT code's in HSE06 by −0.017 eV (−0.7%), and in DD-RSH-CAM by −0.040 eV (−1.2%).", "DD-RSH-CAM's share of exact exchange comes from the electronic permittivity in r²SCAN, and wasn't made self-consistent. Fitted to the screening in the random-phase approximation on r²SCAN's bands, its inverse range is 1.21 Å⁻¹.", "The search can still miss a lower structure. In 91 settled defects of a random sample, twelve further random starting structures at each charge that they held lowered the least energy at some Fermi level by over 0.1 eV in 11, in r²SCAN's first supercell. The median of those falls was 0.4 eV (17% of the gap), and the largest 1.9 eV. Counting unstable charges too, 27 of 424 states fell by over 0.1 eV. This record's values include no such further random structures.", "To scale any error here, 0.1 eV is 3.8% of this crystal's gap in HSE06. The tests and other runs of ours that the methods' notes cite mostly used earlier builds of the programs."], "on r²SCAN": ["Aligned by the mean electrostatic potential, HSE06's valence-band top lies 0.35 eV below r²SCAN's, and its conduction-band bottom 0.17 eV above r²SCAN's, whose gap is 2.12 eV with the supercell's settings. Unless it is said below, a deep level stays put while those edges move, so its depth changes by that edge's shift.", "With r²SCAN, VASP also relaxed the states that are stable or nearly so in a larger supercell, of 96 atoms whose images lie 14.1 Å apart, and corrected them likewise. That changed their energies by −0.04 eV at +1. The results include those changes, while the structures are the first cell's. Any other charge takes the change of the nearest one that was repeated. Counting from the valence-band top, the first cell alone gave (+1/0) shallow, about 0.028 eV from the conduction-band bottom by a hydrogen-like model.", "The level (+1/0) is shallow: no deeper state of its electron was found by a search that began in PBEsol, and a hydrogen-like model with a calculated band mass of 0.16 free-electron masses binds it by roughly 0.028 eV. No negative state was found to be stable in the gap (though the crossing (+1/−1) lies only 0.24 eV inside the conduction band).", "At a charge of +1, it has 4 Se at 2.73 Å, where Zn had 4 Se at 2.46 Å.", "At a charge of −1 it or the atoms near it can rearrange, but the best such structure that was found misses being stable by 0.51 eV where it comes nearest: it has 4 Se at 2.72 to 2.85 Å and 2 Zn at 2.98 to 3.21 Å, where Zn had 4 Se at 2.46 Å, and one Zn atom has moved 1.2 Å towards the defect's site.", "With the Fermi level at the valence-band top, the formation energy is 6.23 eV at a charge of −2 and 9.19 eV at −3. By these runs those charges are never stable, and in a larger cell the defect may not keep them.", "HSE06 often makes so wide a gap too narrow, by a few tenths of an eV or, in the widest, by over 2 eV, so levels may lie further from one edge or both than is given, and one just inside the true gap may be missed. The edges' error also passes into the formation energies of charged states, and of those with a shallow or localised carrier.", "The formation energies count from the elements at 0 K, and not from a real growth, since a compound that limits that is held out so that predictions can be checked on it. So they don't tell how readily the defect forms, and may be below zero."], "on HSE06": ["Our DFT code then relaxed the perfect cell and five of the defect's structures in HSE06, on the same lattice. The perfect cell's atoms hardly moved. The valence-band top and the gap of 2.64 eV are HSE06's by our DFT code for the crystal's own cell, whose atoms were relaxed likewise, but on a k-mesh and with its symmetry kept. That hardly changed the gap.", "At each structure's end our DFT code searched for a lower electronic state, with the net spin free. The atoms were held in that search, so it can miss a state that is lower only once they have moved. For the states that count it found none more than 0.03 eV lower.", "With r²SCAN, VASP also relaxed the states that are stable or nearly so in a larger supercell, of 96 atoms whose images lie 14.1 Å apart, and corrected them likewise. That changed their energies by −0.04 eV at +1. HSE06 wasn't run in that cell, and its energies at those charges are given the same changes. Any other charge takes the change of the nearest one that was repeated.", "As the Fermi level rises through the gap, the defect's charge goes from +1 to 0. (+1/0) is shallow: no deeper state of its electron was found, and a hydrogen-like model with a calculated band mass of 0.16 free-electron masses binds it by roughly 0.028 eV. No negative state was found to be stable in the gap (though the crossing (+1/−1) lies only 0.33 eV inside the conduction band).", "Counting from the valence-band top, the study from r²SCAN's energies, in the same gap, has (+1/0) shallow, about 0.028 eV from the conduction-band bottom by a hydrogen-like model.", "At a charge of +1, it has 4 Se at 2.73 Å, where Zn had 4 Se at 2.46 Å.", "At a charge of −1 it can rearrange, but the best such structure that was found misses being stable by 0.68 eV where it comes nearest: it has 4 Se at 2.75 to 2.83 Å and 2 Zn at 3.01 to 3.20 Å, where Zn had 4 Se at 2.46 Å, and one Zn atom has moved 1.2 Å towards the defect's site.", "The defect's own relaxation in HSE06 gained 0.00 eV at +1, 0.01 eV at 0, 0.01 eV at −1, 0.01 eV at −2 and 0.03 eV at −3.", "A shallow level's depth isn't the hybrid's own, since the model takes the mass and permittivity that the study in r²SCAN used. HSE06 often makes so wide a gap too narrow, by a few tenths of an eV or, in the widest, by over 2 eV, so levels may lie further from one edge or both than is given, and one just inside the true gap may be missed."], "on DD-RSH-CAM": ["Our DFT code then relaxed the perfect cell and five of the defect's structures in DD-RSH-CAM, on the same lattice. The perfect cell's atoms moved by up to 0.02 Å, which gained 0.03 eV, and the defect's structures were given the same moves beforehand. The valence-band top and the gap of 3.37 eV are DD-RSH-CAM's by our DFT code for the crystal's own cell, whose atoms were relaxed likewise, but on a k-mesh and with its symmetry kept. That widened the gap by 0.01 eV. DD-RSH-CAM's share of exact exchange falls from 100% at short range to 17% at long range, which is the inverse of the crystal's electronic permittivity, and is half way between at 0.4 Å.", "At each structure's end our DFT code searched for a lower electronic state, with the net spin free. The atoms were held in that search, so it can miss a state that is lower only once they have moved. For the states that count it found none more than 0.03 eV lower.", "With r²SCAN, VASP also relaxed the states that are stable or nearly so in a larger supercell, of 96 atoms whose images lie 14.1 Å apart, and corrected them likewise. That changed their energies by −0.04 eV at +1. DD-RSH-CAM wasn't run in that cell, and its energies at those charges are given the same changes. Any other charge takes the change of the nearest one that was repeated.", "As the Fermi level rises through the gap, the defect's charge goes from +1 to 0. (+1/0) is shallow: no deeper state of its electron was found, and a hydrogen-like model with a calculated band mass of 0.16 free-electron masses binds it by roughly 0.028 eV. No negative state was found to be stable in the gap (though the crossing (+1/−1) lies only 0.07 eV inside the conduction band).", "Counting from the valence-band top, the study from r²SCAN's energies, in HSE06's gap of 2.6 eV, has (+1/0) shallow, about 0.028 eV from the conduction-band bottom by a hydrogen-like model.", "At a charge of +1, it has 4 Se at 2.73 Å, where Zn had 4 Se at 2.47 Å.", "At a charge of −1 it can rearrange, but the best such structure that was found misses being stable by 0.17 eV where it comes nearest: it has 4 Se at 2.73 to 2.87 Å and 2 Zn at 3.05 to 3.21 Å, where Zn had 4 Se at 2.47 Å, and lies 0.3 Å off the site, and one Zn atom has moved 1.1 Å towards the defect's site.", "The defect's own relaxation in DD-RSH-CAM gained 0.00 eV at +1, 0.02 eV at 0, 0.04 eV at −1, 0.05 eV at −2 and 0.09 eV at −3.", "A shallow level's depth isn't the hybrid's own, since the model takes the mass and permittivity that the study in r²SCAN used."]}, "run_times": ["HSE06 single point, with a search for lower states, in our DFT code (48 atoms): 242 s on 8 vCPUs (AMD EPYC).", "HSE06 relaxation, with a search for lower states, in our DFT code, 6 runs (48 atoms): 110 to 1,285 s each on 8 vCPUs (AMD EPYC, Intel Xeon).", "HSE06 band edges of the host in our DFT code, 2 runs (8 atoms): 19 to 29 s each on 16 vCPUs (Intel Xeon).", "HSE06 relaxation of the host's own cell in our DFT code (8 atoms): 14 s on 8 vCPUs (AMD EPYC).", "DD-RSH-CAM single point, with a search for lower states, in our DFT code (48 atoms): 236 s on 8 vCPUs (AMD EPYC).", "DD-RSH-CAM relaxation, with a search for lower states, in our DFT code, 6 runs (48 atoms): 223 to 832 s each on 8 vCPUs (AMD EPYC).", "DD-RSH-CAM band edges of the host in our DFT code, 2 runs (8 atoms): 21 to 45 s each on 16 vCPUs (Intel Xeon).", "DD-RSH-CAM relaxation of the host's own cell in our DFT code (8 atoms): 32 s on 8 vCPUs (Intel Xeon).", "HSE06 single point of a reference in our DFT code, 2 runs (2 atoms): 19 to 30 s each on 8 vCPUs (AMD EPYC).", "r²SCAN single point, with a search for lower states, in our DFT code, 2 runs (48 atoms): 64 to 132 s each on 8 vCPUs (Intel Xeon).", "r²SCAN single point of a reference in our DFT code, 2 runs (2 atoms): 4 to 8 s each on 8 vCPUs (AMD EPYC)."]}